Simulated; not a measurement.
{"formula": "Ba8AgIn2", "space_group": "C2/m", "property": "electric field gradients and quadrupole couplings", "method": {"name": "r²SCAN", "program": "dft", "known_error": "These runs use the DFT code's usual PAW data, as the ground state did."}, "notes": ["The gradients are for atoms at rest. Vzz is the tensor's principal value of largest size. A coupling is the size of eQVzz/h, for the isotope's tabulated quadrupole moment Q (Stone, IAEA, INDC(NDS)-0833, 2021). A site's number counts its element's sites in the structure's order.", "Spin–orbit coupling is left out, which can move the gradients at and beside In. In our tests it moved some heavy elements' by next to nothing, and Bi's in Bi₂Se₃ by over half.", "The gradients are those of the magnetic state, whose order, uneven filling of the orbitals or slight distortion can give a site a gradient or an asymmetry that the structure's symmetry forbids. Where it makes a site's atoms differ, the largest is given. An NQR line leaves out the hyperfine field of that order, which would split it."], "caution": "Some of these results are doubtful; see the notes after them.", "values": {"sites": {"Ba1": {"Vzz_1e21_V_per_m2": 6.44, "asymmetry": 0.5, "isotope": "137Ba", "quadrupole_coupling_size_MHz": 36.7, "highest_NQR_line_MHz": 19.1}, "Ba2": {"Vzz_1e21_V_per_m2": -2.73, "asymmetry": 0.43, "isotope": "137Ba", "quadrupole_coupling_size_MHz": 15.6, "highest_NQR_line_MHz": 8.02}, "Ba3": {"Vzz_1e21_V_per_m2": -1.52, "asymmetry": 0.25, "isotope": "137Ba", "quadrupole_coupling_size_MHz": 8.69, "highest_NQR_line_MHz": 4.39}, "Ba4": {"Vzz_1e21_V_per_m2": -6.18, "asymmetry": 0.56, "isotope": "137Ba", "quadrupole_coupling_size_MHz": 35.3, "highest_NQR_line_MHz": 18.5}, "Ag": {"Vzz_1e21_V_per_m2": -3.7, "asymmetry": 0.64}, "In": {"Vzz_1e21_V_per_m2": -6.95, "asymmetry": 0.8, "Vzz_axis": "along b", "isotope": "115In", "quadrupole_coupling_size_MHz": 130, "highest_NQR_line_MHz": 20.5}}}, "structure": {"cell": {"a": 21.34, "b": 6.003, "c": 8.318, "beta": 107.3}, "sites": [["Ba", "4i", 0.0997, 0, 0.438], ["Ba", "4i", 0.1613, 0, 0.9597], ["Ba", "4i", 0.2935, 0, 0.7006], ["Ba", "4i", 0.4705, 0, 0.2068], ["Ag", "2a", 0, 0, 0], ["In", "4i", 0.3155, 0, 0.2943]], "relaxed_in": "r²SCAN", "starting_structure": "a calculated one from the Alexandria database"}, "ground_state": {"method": "r²SCAN", "program": "dft", "energy_above_hull_meV_per_atom": null, "magnetic_order": "antiferromagnetic"}, "notes_on_the_results": {"notes": ["At Ba1, Ba2, Ba3, Ba4 and Ag, a coarser mesh of k-points may change the gradient by up to a quarter, or by 0.04 × 10²¹ V/m² where it is small.", "The remaining notes are on the crystal's structure and ground state.", "Only some starts reach its moments, and DFT often gives such a metal moments that the real one lacks, so this one's may not be real.", "We don't give the energy above the hull, which is in doubt."]}, "run_times": {"this_property": ["r²SCAN single point with electric field gradients (11 atoms, 392 k-points, spin-polarised): 9.5 min on 16 vCPUs (Intel Xeon).", "r²SCAN single point with electric field gradients on a coarser k-mesh as a check (11 atoms, 200 k-points, spin-polarised): 3.9 min on 16 vCPUs (Intel Xeon).", "Together these used 3.6 vCPU-hours."]}}